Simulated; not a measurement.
{"formula": "Sb2Te3", "space_group": "R-3m", "property": "point defect", "of": {"defect": "Sb vacancy"}, "method": {"name": "HSE06 supercell at one k-point, with the atoms relaxed from where r²SCAN+rVV10 left them after a search in PBEsol, and corrected for its size, with r²SCAN+rVV10's changes of energy in a larger supercell of 95 atoms", "program": "VASP 6.6.1, with our DFT code for the band gap and the permittivities, and pydefect 0.10.1 for the correction", "known_error": "This sort of defect wasn't checked systematically, but donors' levels deeper than 0.1 eV were 0.3 eV from measured ones on average, and anion vacancies' 0.5 eV; those tests had no larger supercell and no relaxation in the hybrid."}, "notes": ["At a charge of −1 or above, the vacancy's holes can bond the anions around it in many ways. So further starting structures brought those anions together, or moved one towards the empty site. The most promising new structures, if any, were also relaxed in r²SCAN+rVV10, and count where it finds them clearly lower. A still lower one isn't ruled out.", "Only the nearest neighbours are listed, so longer bonds may be left out.", "A shallow level's depth isn't the hybrid's own, since the model takes its mass and permittivity from the study in r²SCAN.", "The remaining notes are on the crystal's structure and ground state.", "The ground state's two gaps alone don't show whether spin–orbit coupling has inverted the bands.", "Without spin–orbit coupling, a narrow gap in r²SCAN+rVV10 of a compound of Sb, Te, Hg or Tl can be too wide as well as too narrow.", "With spin–orbit coupling a gap in r²SCAN+rVV10 is usually too narrow, unless the bands are inverted, so it needn't be nearer the real one than the gap without."], "caution": "Some of these results are doubtful; see the notes after them.", "values": {"host_band_gap_eV": 0.45, "stable_charges": [0, -1, -2, -3], "transition_levels": [{"charges": "0/-1", "above_valence_band_eV": 0.0, "below_conduction_band_eV": 0.45, "kind": "shallow acceptor"}, {"charges": "-1/-2", "above_valence_band_eV": 0.0, "below_conduction_band_eV": 0.45, "kind": "shallow acceptor"}, {"charges": "-2/-3", "above_valence_band_eV": 0.0, "below_conduction_band_eV": 0.45, "kind": "shallow acceptor"}]}, "structure": {"cell": {"a": 4.284, "c": 30.999}, "sites": [["Sb", "6c", 0, 0, 0.3971], ["Te", "3a", 0, 0, 0], ["Te", "6c", 0, 0, 0.2148]], "relaxed_in": "r²SCAN+rVV10", "starting_structure": "a measured one from the Crystallography Open Database"}, "ground_state": {"method": "r²SCAN+rVV10", "program": "our DFT code", "energy_above_hull_meV_per_atom": 0, "magnetic_order": "none"}, "notes_on_the_results": {"notes": ["Charges from +1 to −3 were calculated, in a supercell of 50 atoms whose images lie 11.3 Å apart. There, at one mean-value k-point, away from Γ, VASP relaxed 23 defect structures with PBEsol, and then, with r²SCAN+rVV10, the best at each charge that the defect held. A relaxation stops, often at its first step in the second functional, once it is predicted to gain under 4 meV more in the first or 8 meV in the second, and that gain is counted. One that runs out of steps may have up to 50 meV left. The size correction (after Kumagai and Oba) uses a static permittivity of 26 to over 200 by axis, from our DFT code's perturbation theory with r²SCAN. That functional gives this crystal a direct gap of only 0.31 eV, so the permittivity is a rough one, from a coarse k-mesh that avoids the points of high symmetry.", "VASP then relaxed the perfect cell and four of the defect's structures in HSE06, on the same lattice but without dispersion forces. The perfect cell's atoms moved by up to 0.06 Å, which gained 0.09 eV, and the defect's structures were given the same moves beforehand. The valence-band top is the perfect cell's highest level, moved by r²SCAN's step from its k-point to the true top. The gap of 0.45 eV is HSE06's by our DFT code on r²SCAN's structure, plus the 0.01 eV by which relaxing widened it at the cell's k-point. These values leave out spin–orbit coupling, which narrows the ground state's gap by 0.20 eV.", "With r²SCAN+rVV10, VASP also relaxed the states that are stable or nearly so in a larger supercell, of 95 atoms whose images lie 14.9 Å apart, and corrected them likewise. That changed their energies by +0.09 eV at −3. HSE06 wasn't run in that cell, and its energies at those charges are given the same changes.", "As the Fermi level rises through the gap, the defect's charge goes from 0 to −1, then −2, then −3. (0/−1) is shallow: no deeper state of its hole was found, and a hydrogen-like model with a calculated band mass of 0.14 free-electron masses binds it by under 0.01 eV. (−1/−2) is shallow: no deeper state of its hole was found, and a hydrogen-like model with a calculated band mass of 0.14 free-electron masses binds it by under 0.01 eV. (−2/−3) is shallow: no deeper state of its hole was found, and a hydrogen-like model with a calculated band mass of 0.14 free-electron masses binds it by under 0.01 eV. No positive state was found to be stable in the gap (though the crossing (+1/−3) lies only 0.05 eV inside the valence band).", "Counting from the valence-band top, the study from r²SCAN+rVV10's energies, in HSE06's gap of 0.44 eV on r²SCAN's structure, has (0/−1) shallow, under 0.01 eV from the valence-band top by a hydrogen-like model; (−1/−2) shallow, under 0.01 eV from the valence-band top by a hydrogen-like model; (−2/−3) shallow, under 0.01 eV from the valence-band top by a hydrogen-like model.", "At a charge of −3, its 6 nearest Te (at first 2.98 to 3.15 Å away) move by under 0.05 Å on average.", "At a charge of +1 it can rearrange, but the best such structure that was found misses being stable by 0.21 eV where it comes nearest: one Te atom nearby moves 2.7 Å, into the empty site, and then has 2 Te at 2.78 Å.", "In HSE06 some of the charge is in a band at a charge of −2, so that state is left out.", "The defect's own relaxation in HSE06 gained 0.16 eV at +1, 0.12 eV at −1 and 0.05 eV at −3.", "These further numbers aren't settled. A state at a charge of −2 isn't counted, since some of the charge is in a band. If it is counted, then by HSE06's own states, at +1, −1, −2 and −3, (−2/−3) lies 0.12 eV inside the valence band. The energy of so spread a hole depends on the cell. At its one k-point, the perfect crystal's highest filled level lies 0.29 eV below the valence-band top, and the hole gains up to 0.08 eV by exchange with itself.", "The remaining notes are on the crystal's structure and ground state.", "Learned potentials relaxed some other structures of this formula and put them higher, and DFT didn't calculate them, so one may still be lower."]}, "run_times": {"this_property": ["Our DFT code, r²SCAN single point, 2 runs (5 atoms): 3 s (64 k-points) and 5 s (338 k-points) on 4 vCPUs (AMD EPYC 9R45).", "Our DFT code, r²SCAN single point with band energies (5 atoms, 169 k-points, bands at 88 k-points): 3 s on 16 vCPUs (Intel Xeon).", "Our DFT code, r²SCAN single point with band energies, 4 runs (5 atoms): from 3 s (121 k-points, bands at 4 k-points) to 5 s (169 k-points, bands at 23 k-points) on 4 vCPUs, summing to 16 s.", "Our DFT code, HSE06 single point with band energies (5 atoms, 100 k-points, bands at 8 k-points): 64 s on 16 vCPUs (AMD EPYC).", "Our DFT code, r²SCAN DFPT permittivity and Born charges with their ground state (5 atoms, 50 k-points): 73 s on 4 vCPUs (AMD EPYC).", "Our DFT code, r²SCAN DFPT Γ-point phonons with their ground state (5 atoms, 50 k-points): 2.5 min on 4 vCPUs (AMD EPYC).", "pydefect, finite-size charge corrections, 29 runs: 2 to 4 s each on 4 vCPUs, summing to 76 s.", "Its runs, timed or not, include those on the perfect crystal, and the semilocal search for the defect's structures."]}}